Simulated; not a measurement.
{"formula": "DyPSe3S", "space_group": "P-1", "property": "point defect", "of": {"defect": "Zr on Dy's site"}, "method": {"name": "HSE06 supercell at one k-point, with the atoms held where r²SCAN+rVV10 left them after a search in PBEsol, and corrected for its size", "program": "VASP 6.6.1, with our DFT code for the band gap and the permittivities, and pydefect 0.10.1 for the correction"}, "notes": ["Charges from +1 to −1 were calculated, in a supercell of 48 atoms whose images lie 11.0 Å apart. There, at one mean-value k-point, away from Γ, VASP relaxed ten defect structures with PBEsol, and then, with r²SCAN+rVV10, the best at each charge that the defect held. A relaxation stops, often at its first step in the second functional, once it is predicted to gain under 4 meV more in the first or 8 meV in the second, and that gain is counted. One that runs out of steps may have up to 50 meV left. The size correction (after Kumagai and Oba) uses a static permittivity of 5.5 to 10.9 by axis.", "VASP then ran HSE06 on four of the defect's structures and on the perfect cell, with the atoms held. Those are the states that were stable in r²SCAN or might become so, with any other spin that lay lowest in PBEsol but that neither of the two could hold, and the hybrid hasn't tested any other charge. The valence-band top is the perfect cell's highest level, moved by r²SCAN's step from its k-point to the true top, and the gap of 2.1 eV is HSE06's by our DFT code. The 4f electrons of Dy are held in the core, so any band edge, level or trapping that they would bring is left out.", "Where Zr has a partly filled d or f shell, its levels are less sure, since its structures and spins come from semilocal functionals, and a hybrid too can misplace such a shell.", "Only the nearest neighbours are listed, so longer bonds may be left out.", "The remaining notes are on the crystal's structure and ground state.", "Dy is calculated as trivalent, with its 4f electrons held in the core, so their moment and levels are left out. Its PAW file is pslibrary's, regenerated with an added f projector that was set by agreement with VASP.", "The gap in r²SCAN+rVV10 is typically 20 to 30% too narrow, by our tests."], "caution": "Some of these results are doubtful; see the notes after them.", "values": {"host_band_gap_eV": 2.12, "stable_charges": [1, 0], "transition_levels": [{"charges": "+1/0", "above_valence_band_eV": 1.48, "below_conduction_band_eV": 0.65}]}, "structure": {"cell": {"a": 6.641, "b": 6.8, "c": 7.163, "alpha": 84.93, "beta": 88.43, "gamma": 80.18}, "sites": [["Dy", "2i", 0.2116, 0.1968, 0.0656], ["P", "2i", 0.3076, 0.7705, 0.7989], ["Se", "2i", 0.0737, 0.0423, 0.7344], ["Se", "2i", 0.1222, 0.5321, 0.7683], ["Se", "2i", 0.4267, 0.2612, 0.3841], ["S", "2i", 0.3951, 0.7777, 0.073]], "relaxed_in": "r²SCAN+rVV10", "starting_structure": "a calculated one from the Open Quantum Materials Database"}, "ground_state": {"method": "r²SCAN+rVV10", "program": "our DFT code", "energy_above_hull_meV_per_atom": 12, "magnetic_order_without_4f_moments": "none"}, "notes_on_the_results": {"notes": ["As the Fermi level rises through the gap, the defect's charge goes from +1 to 0. (+1/0) lies 1.48 eV above the valence-band top and 0.65 eV below the conduction-band bottom. No negative state was found to be stable in the gap (though the crossing (0/−1) lies only 0.09 eV inside the conduction band).", "Counting from the valence-band top, the study from r²SCAN+rVV10's energies, in the same gap, has (+1/0) at 1.34 eV; (0/−1) unsettled at 2.02 eV. That study's energy at a charge of 0 isn't plain r²SCAN's, whose self-interaction tends to spread a carrier. The trapped electron's energy is taken from its orbital, as calculated in the same structure without that carrier. Not all of that study's levels are settled.", "At a charge of +1, it has 5 Se at 2.68 to 2.82 Å, 2 S at 2.69 to 2.78 Å and 1 P at 3.37 Å, where Dy had 2 S at 2.80 to 2.90 Å, 5 Se at 2.83 to 2.97 Å and 1 P at 3.41 Å. At a charge of 0, with one unpaired electron and 63% of the atoms' spin on one Zr, it has 2 S at 2.69 to 2.77 Å, 5 Se at 2.71 to 2.85 Å and 1 P at 3.37 Å, where Dy had 2 S at 2.80 to 2.90 Å, 5 Se at 2.83 to 2.97 Å and 1 P at 3.41 Å.", "With self-interaction taken out, the study in r²SCAN traps an electron 0.79 eV from the conduction-band bottom, at a charge of 0. Methods can differ by half an eV or more on such a carrier, even on one structure."], "on_the_method": {"known_error": "Twenty donors' levels were 0.13 eV from measured ones on average, but the eight deeper than 0.1 eV were 0.3 off and the worst 1.2."}}, "run_times": {"this_property": ["Our DFT code, r²SCAN single point (12 atoms, 36 k-points): 14 s on 4 vCPUs (Intel Xeon).", "Our DFT code, r²SCAN single point (12 atoms, 140 k-points): 19 s on 16 vCPUs (Intel Xeon).", "Our DFT code, r²SCAN single point with band energies, 2 runs (12 atoms, 36 k-points): 10 s (bands at 66 k-points) and 12 s (bands at 126 k-points) on 16 vCPUs (AMD EPYC).", "Our DFT code, r²SCAN single point with band energies, 2 runs (12 atoms): 24 s (36 k-points, bands at 15 k-points) and 33 s (60 k-points, bands at 4 k-points) on 4 vCPUs (Intel Xeon).", "Our DFT code, HSE06 single point with band energies (12 atoms, 36 k-points, bands at 5 k-points): 3.9 min on 16 vCPUs (AMD EPYC).", "Our DFT code, r²SCAN DFPT Γ-point phonons, permittivity and Born charges with their ground state (12 atoms, 48 k-points, 576-point k-mesh for the field's response in a reduced basis): 11 min on 16 vCPUs (AMD EPYC).", "pydefect, finite-size charge corrections, 21 runs: 2 to 7 s each on 4 vCPUs, summing to 87 s.", "Its runs, timed or not, include those on the perfect crystal, and the semilocal search for the defect's structures."]}}